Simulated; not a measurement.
{"formula": "Sc4MgRu2Ga", "space_group": "R-3m", "property": "Bader charges", "method": {"name": "r²SCAN, with Bader's analysis of the density", "program": "our DFT code", "known_error": "In our tests on over 100 crystals, our DFT code's and VASP's mean charges of an element differed by 0.01 e in the median, and by about 0.3 e at most, in perchlorates, where our DFT code's match a calculation with all the electrons."}, "notes": ["Sites are numbered by element in the order of the structure's list, and are given only where an element's atoms differ by 0.05 e or more.", "A Bader charge is not an oxidation state: in a salt it's usually smaller, and in an alloy it also counts how the atoms share the space.", "Our own script averages the atoms' charges, and gives any maximum of the density on a bond between two like atoms of a non-metal or metalloid to those atoms.", "Electrons between the atoms, as in an electride, count as an atom's unless the density has a maximum there."], "structure": {"cell": {"a": 4.654, "c": 22.995}, "sites": [["Sc", "6c", 0, 0, 0.126], ["Sc", "6c", 0, 0, 0.3769], ["Mg", "3a", 0, 0, 0], ["Ru", "6c", 0, 0, 0.25], ["Ga", "3b", 0, 0, 0.5]], "relaxed_in": "r²SCAN", "starting_structure": "a calculated one from the Alexandria database"}, "values": {"mean_charges_e": {"Sc": 1.42, "Mg": 1.37, "Ru": -2.89, "Ga": -1.28}, "charges_of_unlike_sites_e": {"Sc1": 1.46, "Sc2": 1.39}, "mean_basin_volumes_Å3": {"Sc": 11.5, "Mg": 6.9, "Ru": 34.0, "Ga": 22.9}}, "ground_state": {"method": "r²SCAN", "program": "our DFT code", "energy_above_hull_meV_per_atom": 86, "magnetic_order": "none"}, "run_times": {"this_property": ["Our DFT code, r²SCAN single point with Bader charges (8 atoms, 784 k-points): 25 s on 4 vCPUs (AMD EPYC)."]}}